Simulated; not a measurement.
{"formula": "NaTlNpBr6", "space_group": "P-31c", "property": "effective masses", "method": {"name": "r²SCAN+rVV10 without spin–orbit coupling or phonons, as the bare bands' conductivity masses, averaged over each edge's carriers at 300 K", "program": "The DFT code and BoltzTraP2 26.3.1", "known_error": "We have no test on magnets or on bands as narrow as its electrons', whose masses depend strongly on the functional, and whose real carriers often hop as small polarons."}, "notes": ["A carrier's mass is the harmonic mean over directions.", "The distance to the next band is the least at one k-point, among the states within 0.1 eV of the edge.", "A density-of-states mass is that of one band with both spins which would hold as many carriers.", "The moments are held in their order, which a real crystal may have lost at 300 K. Another order, even of nearly the same energy, can halve or double a heavy mass.", "In reality an actinide's 5f bands are much changed by spin–orbit coupling and by correlation, which are left out, so the figures for any edge that is made of them are only a rough guide.", "Coordinates of k are in the reciprocal axes of the conventional cell.", "The remaining notes are on the crystal's structure and ground state.", "A partly filled 5f shell has several states in r²SCAN, and a calculation can end in one that is up to 0.1 eV per atom above the lowest, with another gap and another ranking of the magnetic orders.", "The ground state's moments on neptunium are the spins alone, without the orbital moments that spin–orbit coupling brings. The real moments on neptunium, and their order, may be quite different, or they may vanish.", "r²SCAN puts the filled 5f levels of neptunium too high and the empty ones too low, so the real gap may be much wider than r²SCAN's, as it was by 1.5 to 2 eV in our tests of three dioxides. The ground state leaves out spin–orbit coupling, which may narrow its gap.", "r²SCAN+rVV10 can choose the wrong magnetic order, or give one to a crystal that really has none."], "caution": "The crystal's structure or ground state is in some doubt; see the notes after the results.", "values": {"electron_mass_mₑ": 17, "electron_masses_by_direction_mₑ": {"in the ab plane": 15, "along c": 24}, "electron_density_of_states_mass_mₑ": 13, "effective_density_of_conduction_states_at_300_K_per_cm3": 1.1e+21, "conduction_bottom_at": "near k = (0.33, 0.33, 0.44)", "distance_to_the_next_conduction_band_of_its_spin_eV": 0.0, "distance_to_the_conduction_bottom_of_the_other_spin_eV": 0.62, "hole_mass_mₑ": 2.1, "hole_masses_by_direction_mₑ": {"in the ab plane": 2.2, "along c": 1.8}, "hole_density_of_states_mass_mₑ": 1.1, "effective_density_of_valence_states_at_300_K_per_cm3": 2.8e+19, "valence_top_at": "Γ", "distance_to_the_next_valence_band_of_its_spin_eV": 0.0, "distance_to_the_valence_top_of_the_other_spin_eV": 0.06}, "structure": {"cell": {"a": 7.396, "c": 13.522}, "sites": [["Na", "2c", "1/3", "2/3", 0.25], ["Tl", "2b", 0, 0, 0], ["Np", "2d", "2/3", "1/3", 0.25], ["Br", "12i", 0.0165, 0.3754, 0.6311]], "relaxed_in": "r²SCAN+rVV10", "starting_structure": "a calculated one from the Alexandria database"}, "ground_state": {"method": "r²SCAN+rVV10", "program": "dft", "energy_above_hull_meV_per_atom": 22, "magnetic_order": "ferromagnetic", "kind_of_order_is_decided_in_this_method": false}, "notes_on_the_results": {"notes": ["Two bands of one spin meet at the conduction bottom, to within 5 meV.", "The remaining notes are on the crystal's structure and ground state.", "The magnetic order is undecided, since the lowest states are too close to rank with confidence.", "The magnetic order is in doubt, since the runs that ranked the orders may have filled the orbitals differently."]}, "run_times": {"this_property": ["r²SCAN+rVV10 single point with band energies, 9 runs (18 atoms, 75 k-points, spin-polarised): from 37 s (bands at 90 k-points) to 12 min (bands at 320 k-points) on 16 vCPUs, summing to 29 min.", "BoltzTraP2, band interpolation and Boltzmann transport (18 atoms, 17 bands, 236 irreducible k-points): 10 s on 4 vCPUs (AMD EPYC).", "Together these used 7.8 vCPU-hours."]}}